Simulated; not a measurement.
{"formula": "Cr3FeP4", "space_group": "Pm", "property": "orbital make-up of the electronic states", "method": {"name": "r²SCAN, with Löwdin's projections of the states", "program": "our DFT code", "known_error": "In our tests on 61 crystals, our DFT code and VASP agreed within 0.05 eV on a centre and 1 point on a share nine times in ten, but another choice of orbitals often changes a share by 10 to 60% of itself, and typically moves a centre by 0.1 eV, or by 0.3 for an early metal's d and 0.7 for a metal's p."}, "notes": ["Our DFT code projects the states on free atoms' orbitals, made orthogonal by Löwdin's method, and our own script averages over energy, so counts and shares are approximate.", "A shell's centre is the mean energy of the middle 80% of its filled states, over all its element's atoms, and its marks are the means around their 10% and 90% points. Its count includes its share of the bonds, so a formally empty shell has one too.", "Energies are from the Fermi level, and states are counted down to −12 eV, or −17 for Cr 3d and P 3p. A shell may have gaps between its marks, so its centre is a mean and needn't be a level. Weight in a distant band can pull a mark far out, and the centre too.", "Densities of states are of both spins, and are converged to about 5%, except beside narrow peaks and in dips. Those at the Fermi level are averaged over about 0.1 eV, so beside a steep edge they take in its tail.", "The rest of the states lies in shells that aren't named, such as most elements' outer s, or in no orbital, as between the atoms. Most metals' empty p shells aren't projected on, so their neighbours' counts and shares take in part of that weight.", "The remaining notes are on the crystal's structure and ground state.", "r²SCAN puts the magnetic metals Cr, Fe and Co too low in energy beside many of their compounds, so one that has been made can seem unstable, most of all where that element is among its competing phases.", "r²SCAN can give a metal moments that are too large, or that the real one lacks, and can choose the wrong order."], "caution": "The crystal's structure or ground state is in some doubt; see the notes after the results.", "structure": {"cell": {"a": 5.241, "b": 3.388, "c": 5.878, "beta": 90.27}, "sites": [["Cr", "1a", 0, 0, 0], ["Cr", "1a", 0.4981, 0, 0.911], ["Cr", "1b", 0.0174, 0.5, 0.4057], ["Fe", "1b", 0.5132, 0.5, 0.4979], ["P", "1a", 0.331, 0, 0.2915], ["P", "1a", 0.7994, 0, 0.6212], ["P", "1b", 0.2044, 0.5, 0.7766], ["P", "1b", 0.6925, 0.5, 0.1362]], "relaxed_in": "r²SCAN", "starting_structure": "a calculated one from the Open Quantum Materials Database"}, "values": {"filled_shells": {"Cr 3d": {"electrons_per_atom": 5.1, "centre_eV": -2.49, "lower_mark_eV": -6.0, "upper_mark_eV": -0.7}, "Fe 3d": {"electrons_per_atom": 7.0, "centre_eV": -1.95, "lower_mark_eV": -4.6, "upper_mark_eV": -0.5}, "P 3p": {"electrons_per_atom": 3.6, "centre_eV": -4.26, "lower_mark_eV": -7.1, "upper_mark_eV": -1.8}}, "states_at_the_fermi_level_per_eV_per_atom": 0.34, "mean_states_per_eV_per_atom_in_ranges_from_the_fermi_level": {"−1.5 to 0 eV": 0.75, "−0.3 to 0 eV": 0.47, "0 to 0.3 eV": 0.21, "0 to 1.5 eV": 0.59}, "shares_at_the_fermi_level_percent": {"Cr 3d": 52, "Fe 3d": 26, "P 3p": 17, "the rest": 6}, "states_at_the_fermi_level_per_eV_per_atom_of_its_element": {"Cr 3d": 0.47, "Fe 3d": 0.69, "P 3p": 0.11}}, "ground_state": {"method": "r²SCAN", "program": "our DFT code", "energy_above_hull_meV_per_atom": 58, "magnetic_order": "ferrimagnetic", "kind_of_order_is_decided_in_this_method": false}, "notes_on_the_results": {"notes": ["Within 1.5 eV of the Fermi level the density of states, per eV and atom and averaged over about 0.1 eV, is highest (1.08) at −1.00 eV. Within 1.5 eV of the Fermi level it is lowest (0.18) at +0.20 eV.", "The remaining notes are on the crystal's structure and ground state.", "The magnetic order is undecided, since the lowest states are too close to rank with confidence."]}, "run_times": {"this_property": ["Our DFT code, r²SCAN single point with density of states (8 atoms, 462 k-points, 2,717-point k-mesh for the density of states, spin-polarised): 1.7 min on 16 vCPUs (AMD EPYC)."]}}